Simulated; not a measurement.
{"formula": "TiVS3", "space_group": "P2_1/m", "property": "Bader charges", "method": {"name": "r²SCAN, with Bader's analysis of the density", "program": "our DFT code", "known_error": "In our tests on over 100 crystals, our DFT code's and VASP's mean charges of an element differed by 0.01 e in the median, and by about 0.3 e at most, in perchlorates, where our DFT code's match a calculation with all the electrons."}, "notes": ["Sites are numbered by element in the order of the structure's list, and are given only where an element's atoms differ by 0.05 e or more.", "A Bader charge is not an oxidation state: in a salt it's usually smaller, and in an alloy it also counts how the atoms share the space.", "Our own script averages the atoms' charges, and gives any maximum of the density on a bond between two like atoms of a non-metal or metalloid to those atoms.", "Electrons between the atoms, as in an electride, count as an atom's unless the density has a maximum there.", "The remaining notes are on the crystal's structure and ground state.", "Without a U, r²SCAN can turn an insulating sulfide or selenide with moments into a metal, as r²SCAN did GaV₄S₈ in our tests, though most such metals had no gap in HSE06 either.", "r²SCAN can give a metal moments that are too large, or that the real one lacks, and can choose the wrong order."], "values": {"mean_charges_e": {"Ti": 1.71, "V": 1.47, "S": -1.06}, "charges_of_unlike_sites_e": {"S1": -1.19, "S2": -0.88, "S3": -1.11}, "mean_basin_volumes_Å3": {"Ti": 9.3, "V": 9.6, "S": 23.0}}, "structure": {"cell": {"a": 6.054, "b": 3.433, "c": 8.708, "beta": 103.97}, "sites": [["Ti", "2e", 0.2243, 0.25, 0.4926], ["V", "2e", 0.3828, 0.25, 0.8603], ["S", "2e", 0.5317, 0.25, 0.3367], ["S", "2e", 0.752, 0.25, 1.0023], ["S", "2e", 0.9875, 0.25, 0.6771]], "relaxed_in": "r²SCAN", "starting_structure": "a calculated one from the Alexandria database"}, "ground_state": {"method": "r²SCAN", "program": "our DFT code", "energy_above_hull_meV_per_atom": 52, "magnetic_order": "antiferromagnetic"}, "run_times": {"this_property": ["Our DFT code, r²SCAN single point with Bader charges (20 atoms, 288 k-points, spin-polarised): 52 s on 16 vCPUs (AMD EPYC)."]}}